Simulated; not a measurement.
{"formula": "RbCd2PuCl8", "space_group": "P-1", "property": "band gap", "method": {"name": "HSE06, without phonons or spin–orbit coupling", "program": "dft", "known_error": "We have no test on such magnets, and in our tests on four magnetic dioxides of actinides HSE06 missed the measured gap by 0.3 eV on average."}, "notes": ["The least direct gap is taken within one spin.", "HSE06's band edges were sought on its k-mesh, at points where the ground state's bands lie at or near their edges, and where its own levels pointed to a narrower gap. So a place that symmetry doesn't fix is usually taken from those bands, and is only rough.", "Spin–orbit coupling, which is left out, splits a partly filled f shell, and may change this gap markedly.", "Coordinates of k are in the reciprocal axes of the conventional cell.", "The remaining notes are on the crystal's structure and ground state.", "A partly filled 5f shell has several states in r²SCAN, and a calculation can end in one that is up to 0.1 eV per atom above the lowest, with another gap and another ranking of the magnetic orders.", "r²SCAN puts the filled 5f levels of plutonium too high and the empty ones too low, so the real gap may be much wider than r²SCAN's, as it was by 1.5 to 2 eV in our tests of three dioxides.", "r²SCAN+rVV10 can choose the wrong magnetic order, or give one to a crystal that really has none."], "caution": "The crystal's structure or ground state is in some doubt; see the notes after the results.", "values": {"band_gap_eV": 3.63, "gap_type": "indirect, but nearly direct", "valence_top_at": "Γ", "conduction_bottom_at": "near k = (0.25, 0, 0.25)", "least_direct_gap_eV": 3.64, "least_direct_gap_at": "near k = (0.25, 0, 0.25)", "band_gap_with_spin_orbit_eV": null}, "structure": {"cell": {"a": 6.192, "b": 6.542, "c": 9.036, "alpha": 75.99, "beta": 81.02, "gamma": 82.31}, "sites": [["Rb", "1a", 0, 0, 0], ["Cd", "2i", 0.4697, 0.4576, 0.2222], ["Pu", "1b", 0, 0, 0.5], ["Cl", "2i", 0.1281, 0.687, 0.7434], ["Cl", "2i", 0.2187, 0.7723, 0.299], ["Cl", "2i", 0.3286, 0.2421, 0.4886], ["Cl", "2i", 0.4083, 0.2573, 0.0281]], "relaxed_in": "r²SCAN+rVV10", "starting_structure": "a calculated one from the Alexandria database"}, "ground_state": {"method": "r²SCAN+rVV10", "program": "dft", "energy_above_hull_meV_per_atom": 95, "band_gap_eV": 1.02, "band_gap_with_spin_orbit_eV": 0.89, "magnetic_order": "ferromagnetic", "kind_of_order_is_decided_in_this_method": false}, "notes_on_the_results": {"notes": ["At their nearest, the two edges' k-points lie 0.30 Å⁻¹ apart.", "Both edges belong to the majority spin.", "HSE06 with spin–orbit coupling isn't set up here for magnets. The change that the coupling makes in r²SCAN+rVV10 would leave a gap of 3.50 eV, but what it does to this partly filled shell there needn't hold in HSE06.", "The remaining notes are on the crystal's structure and ground state.", "The crystal's relaxation moved far from the starting structure.", "The ground state's moments on plutonium are the spins alone, without the orbital moments that spin–orbit coupling brings. The real moments on plutonium, and their order, may be quite different, or they may vanish.", "The magnetic order is undecided, since the lowest states are too close to rank with confidence."]}, "run_times": {"this_property": ["HSE06 single point with band energies, 2 runs (12 atoms, 24 k-points, bands at 7 k-points, spin-polarised): 7.7 to 12 min each on 16 vCPUs (Intel Xeon).", "PBEsol+U single point, 2 runs (12 atoms, 12 k-points, spin-polarised): 13 to 57 s each on 4 vCPUs (Intel Xeon).", "PBEsol+U search for the lowest filling of the orbitals (12 atoms, 12 k-points, spin-polarised, light settings): 51 s on 4 vCPUs (Intel Xeon).", "Together these used 5.3 vCPU-hours."]}}